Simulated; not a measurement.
{"formula": "C14H10CdN6S2", "space_group": "P-1", "property": "Seebeck coefficient against doping and temperature", "of": {"carriers": "electrons"}, "method": {"name": "Boltzmann equation at a constant relaxation time, on HSE06's bands with spin–orbit coupling, as our own script fitted them to its levels and r²SCAN's", "program": "The DFT code and BoltzTraP2 26.3.1", "known_error": "In our only tests with gaps over 1 eV in r²SCAN, on three oxides and TiCoSb, whose gaps reach 2.2 eV, it fell short of all 14 measured coefficients, typically by a third."}, "notes": ["BoltzTraP2 interpolated the bands from 448 k-points that symmetry leaves distinct, and misses further points near the edges by about 2 meV.", "Each mass is that of one parabolic band with as many electrons and the same conductivity or Seebeck coefficient.", "While one sign of carrier conducts, the coefficient depends on how the relaxation time changes with energy, and not on its length. The second set of values has scattering in proportion to the density of states, which in doped crystals missed measurements by more, nearly always falling short, and sometimes had the wrong sign.", "The highest power factor is sought among the dopings of 10¹⁷ to 10²¹ per cm³ that give the coefficient the carriers' own sign, and leave the Fermi level within 0.5 eV of the gap.", "Doping only moves the Fermi level in the static crystal's bands, which is crude at 10²¹ per cm³. Phonon drag and polarons are left out, and whether the crystal can be so doped or so heated isn't calculated.", "The remaining notes are on the crystal's structure and ground state.", "The gap in r²SCAN+rVV10 is typically 20 to 30% too narrow, by our tests."], "caution": "Some of these results are doubtful; see the notes after them.", "structure": {"cell": {"a": 6.027, "b": 7.908, "c": 8.69, "alpha": 109.84, "beta": 101.44, "gamma": 94.21}, "sites": [["Cd", "1a", 0, 0, 0], ["C", "2i", 0.0836, 0.2871, 0.6393], ["C", "2i", 0.0999, 0.6922, 0.4759], ["C", "2i", 0.1124, 0.7795, 0.6475], ["C", "2i", 0.2221, 0.1071, 0.4064], ["C", "2i", 0.2447, 0.1836, 0.5787], ["C", "2i", 0.2694, 0.5785, 0.4226], ["C", "2i", 0.4904, 0.7855, 0.0125], ["N", "2i", 0.0457, 0.1249, 0.2948], ["N", "2i", 0.3297, 0.1721, 0.0069], ["N", "2i", 0.4262, 0.5554, 0.5348], ["H", "2i", 0.1018, 0.3538, 0.7736], ["H", "2i", 0.2545, 0.7677, 0.7394], ["H", "2i", 0.2603, 0.5131, 0.2881], ["H", "2i", 0.3475, 0.0294, 0.3535], ["H", "2i", 0.3911, 0.1676, 0.6647], ["S", "2i", 0.24, 0.7229, 0.0389]], "relaxed_in": "r²SCAN+rVV10", "starting_structure": "a measured one from the Crystallography Open Database"}, "values": {"seebeck_coefficient_microvolt_per_K": null}, "ground_state": {"method": "r²SCAN+rVV10", "program": "dft", "energy_above_hull_meV_per_atom": 279, "magnetic_order": "none"}, "notes_on_the_results": {"notes": ["The fit to HSE06's levels misses by more than our check allows. So the figures are only a guide, and aren't counted as this crystal's values.", "The bands are r²SCAN's, corrected by a fit to HSE06's own levels at 61 k-points. Near the edges the fit misses a point that is left out of it by about 45 meV, on average.", "The bands have a gap of 2.82 eV, against a gap of 2.13 eV in r²SCAN with spin–orbit coupling.", "Within 0.3 eV of their bottom, the conduction bands have minima at the zone-boundary point k = (0, 0.5, 0) (one valley). Here k is in the reciprocal axes of the conventional cell. Near the valence band's top the fit misses one of HSE06's own levels by 179 meV. Valleys with a barrier of under 15 meV between them count as one.", "The values without an axis are for grains of all orientations side by side. In so low a symmetry the axes are the conductivity's principal ones, which are found anew at each doping and temperature. It can conduct under 5% as well along the third as it does at best, so the coefficient there is of little use.", "The remaining notes are on the crystal's structure and ground state.", "Its volume ends 5% smaller than in the measured structure from which it began. The calculation leaves out thermal and zero-point expansion."]}, "run_times": {"this_property": ["r²SCAN single point, 2 runs (33 atoms): 6 s (36 k-points) and 13 s (120 k-points) on 16 vCPUs (AMD EPYC).", "r²SCAN single point with band energies, 2 runs (33 atoms, 36 k-points): 13 s (bands at 45 k-points) and 14 s (bands at 144 k-points) on 16 vCPUs (AMD EPYC).", "r²SCAN+SOC single point with band energies, 9 runs (33 atoms, 36 k-points): from 18 s (bands at 4 k-points) to 55 s (bands at 96 k-points) on 16 vCPUs (AMD EPYC), summing to 5.5 min.", "Gaussian-process model of a hybrid's correction to the bands, 5 runs: 2 to 4 s each on 4 vCPUs (Intel Xeon), summing to 14 s.", "HSE06+SOC single point with band energies, 4 runs (33 atoms, 12 k-points, light settings): from 1.8 min (bands at 12 k-points) to 2.6 min (bands at 18 k-points) on 16 vCPUs (AMD EPYC), summing to 8.4 min.", "BoltzTraP2, band interpolation and Boltzmann transport (33 atoms, 9 bands, 448 irreducible k-points): 32 s on 4 vCPUs (Intel Xeon).", "BoltzTraP2, band interpolation and search for valleys (33 atoms, 9 bands, 448 irreducible k-points): 23 s on 4 vCPUs (Intel Xeon).", "Together these used 4.0 vCPU-hours."]}}